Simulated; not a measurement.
{"formula": "C14H12F12I2N2", "space_group": "P-1", "property": "Bader charges", "method": {"name": "r²SCAN+rVV10, with Bader's analysis of the density", "program": "our DFT code", "known_error": "In our tests on over 100 crystals, our DFT code's and VASP's mean charges of an element differed by 0.01 e in the median, and by about 0.3 e at most, in perchlorates, where our DFT code's match a calculation with all the electrons."}, "notes": ["Sites are numbered by element in the order of the structure's list, and are given only where an element's atoms differ by 0.05 e or more.", "A Bader charge is not an oxidation state: in a salt it's usually smaller, and in an alloy it also counts how the atoms share the space.", "Our own script averages the atoms' charges, and gives any maximum of the density on a bond between two like atoms of a non-metal or metalloid to those atoms.", "The values leave out spin–orbit coupling.", "The remaining notes are on the crystal's structure and ground state.", "In a crystal of molecules, the gap in r²SCAN+rVV10 was typically 35 to 45% narrower than by G₀W₀ in our tests.", "With spin–orbit coupling a gap in r²SCAN+rVV10 is usually too narrow, so it needn't be nearer the real one than the gap without."], "values": {"mean_charges_e": {"C": 0.69, "H": 0.04, "N": -1.34, "I": 0.24, "F": -0.67}, "charges_of_unlike_sites_e": {"C1": 0.1, "C2": 0.03, "C3": 0.04, "C4": 0.96, "C5": 1.15, "C6": 1.29, "C7": 1.29, "H1": 0.1, "H2": 0.09, "H3": 0.01, "H4": 0.0, "H5": 0.02, "H6": 0.02}, "mean_basin_volumes_Å3": {"C": 6.9, "H": 6.7, "N": 22.2, "I": 42.9, "F": 14.2}}, "structure": {"cell": {"a": 5.076, "b": 9.564, "c": 10.33, "alpha": 78.3, "beta": 78.11, "gamma": 83.32}, "sites": [["C", "2i", 0.0034, 0.092, 0.2793], ["C", "2i", 0.0664, 0.9776, 0.9334], ["C", "2i", 0.1404, 0.0479, 0.1452], ["C", "2i", 0.198, 0.1236, 0.3519], ["C", "2i", 0.2526, 0.6151, 0.2856], ["C", "2i", 0.3853, 0.5142, 0.0604], ["C", "2i", 0.4806, 0.5796, 0.1685], ["H", "2i", 0.1172, 0.9924, 0.656], ["H", "2i", 0.1363, 0.8127, 0.737], ["H", "2i", 0.1957, 0.0602, 0.8722], ["H", "2i", 0.1992, 0.8798, 0.9526], ["H", "2i", 0.2676, 0.1315, 0.0859], ["H", "2i", 0.2739, 0.951, 0.165], ["N", "2i", 0.3591, 0.1495, 0.4059], ["I", "2i", 0.4093, 0.7165, 0.4207], ["F", "2i", 0.0617, 0.7054, 0.2322], ["F", "2i", 0.1394, 0.4946, 0.3515], ["F", "2i", 0.1912, 0.6047, 0.0104], ["F", "2i", 0.2807, 0.3893, 0.1221], ["F", "2i", 0.332, 0.5136, 0.7793], ["F", "2i", 0.4064, 0.2975, 0.8939]], "relaxed_in": "r²SCAN+rVV10", "starting_structure": "a measured one from the Crystallography Open Database"}, "ground_state": {"method": "r²SCAN+rVV10", "program": "our DFT code", "energy_above_hull_meV_per_atom": 325, "magnetic_order": "none"}, "notes_on_the_results": {"notes": ["The remaining notes are on the crystal's structure and ground state.", "Its volume ends 6% smaller than in the measured structure from which it began. The calculation leaves out thermal and zero-point expansion."]}, "run_times": {"this_property": ["Our DFT code, r²SCAN+rVV10 single point with Bader charges (42 atoms, 84 k-points): 21 s on 16 vCPUs (AMD EPYC)."]}}